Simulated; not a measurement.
{"formula": "Ti3NiAl2O", "space_group": "Fd-3m", "property": "surface energy and work function", "of": {"face": "(1 0 0)", "terminations": ["4 Ti, with Ti at 0.73 Å beneath it as cut", "Ti, with 2 Al at 0.21 Å beneath it as cut"]}, "method": {"name": "r²SCAN on a slab", "program": "dft", "known_error": "In our r²SCAN tests, work functions were 0.2 eV too low on average and up to 0.7 (37 faces of 16 crystals), and five elements' mean surface energies within 21% of measurement; compounds' are untested."}, "notes": ["The slab has no spin, so any moment that Ni would take up at the face is left out.", "The surface stress is rough: in our test on one face of a metal, it went from 0.8 to 1.9 N/m with the mesh and the thickness.", "The cut breaks 18.7 Ti–Al (2.69 to 2.94 Å), 18.7 Ti–Ti (2.97 to 3.01 Å), 12.5 Ti–Ni (2.93 Å), 6.2 Al–Al (2.65 Å), 6.2 Ni–Al (2.45 Å) and 6.2 Ti–O (2.11 Å) bonds per nm², for the two new faces together.", "The slab's two sides differ, so its energy and stress are their means, and any pair of numbers is in the order of the terminations.", "The slab is bare and stoichiometric. A learned potential (PET-OMat) chose its cut and starting positions, from which r²SCAN relaxed it, with its middle held. A reconstruction may have been missed, and no other thickness was tried."], "values": {"mean_surface_energy_J_per_m2": 2.31, "work_function_eV": [3.7, 4.05], "mean_tensile_surface_stress_averaged_over_directions_N_per_m": 1.1, "outer_atoms_move_out_from_slab_middle_A": [{"Ti": -0.12}, {"Ti": -0.33}]}, "structure": {"origin_choice": 2, "cell": {"a": 11.32}, "sites": [["Ti", "48f", 0.4395, 0.125, 0.125], ["Ni", "16c", 0, 0, 0], ["Al", "32e", 0.2076, 0.2076, 0.2076], ["O", "16d", 0.5, 0.5, 0.5]], "relaxed_in": "r²SCAN", "starting_structure": "a measured one from the Crystallography Open Database", "slab": {"atoms": 56, "thickness_A": 11.3, "surface_cell": {"a": 8.0, "b": 8.0, "gamma": 90.0}}}, "ground_state": {"method": "r²SCAN", "program": "dft", "energy_above_hull_meV_per_atom": 0, "magnetic_order": "none"}, "notes_on_the_results": {"notes": ["Another cut of this face gives 2.41 J/m², as the mean of its two sides."]}, "run_times": {"this_property": ["The learned potential PET-OMat, first guess at the structure, which DFT may not use (28 atoms): 8 s on 4 vCPUs (AMD EPYC).", "The learned potential PET-OMat, screening and relaxations of candidate slabs, 4 runs: from 96 s (at most 112 atoms, 1 face) to 6.7 min (at most 112 atoms, 5 faces) on 16 vCPUs, summing to 15 min.", "r²SCAN relaxation in a fixed cell, 5 runs (cell with vacuum): from 1.9 min (56 atoms, 25 k-points, 6 steps) to 11 min (112 atoms, 15 k-points, 8 steps) on 16 vCPUs (Intel Xeon), summing to 23 min.", "r²SCAN single point, 8 runs: from 39 s (28 atoms, 588 k-points) to 4.2 min (112 atoms, 28 k-points, cell with vacuum) on 16 vCPUs, summing to 15 min.", "Together these used 14 vCPU-hours.", "These runs were for 5 cuts of its faces together."]}}